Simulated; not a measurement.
{"formula": "FeCuSn4", "space_group": "I4/mcm", "property": "electric field gradients and quadrupole couplings", "method": {"name": "r²SCAN", "program": "dft", "known_error": "In our tests on 74 crystals, none a known magnet or with a U, 83 quadrupole couplings lay typically 10% from the measured ones, but small ones can be far off, and in four salts with nearly degenerate d orbitals Fe's Mössbauer splittings were mostly 1.6 to 3 times too large."}, "notes": ["The gradients are for atoms at rest. Vzz is the tensor's principal value of largest size. A coupling is the size of eQVzz/h, for the isotope's tabulated quadrupole moment Q (Stone, IAEA, INDC(NDS)-0833, 2021).", "Spin–orbit coupling is left out, which can move the gradients at and beside Sn. In our tests it moved some heavy elements' by next to nothing, and Bi's in Bi₂Se₃ by over half.", "The gradients are those of the magnetic state, whose order, uneven filling of the orbitals or slight distortion can give a site a gradient or an asymmetry that the structure's symmetry forbids. Where it makes a site's atoms differ, the largest is given. An NQR line leaves out the hyperfine field of that order, which would split it.", "The remaining notes are on the crystal's structure and ground state.", "r²SCAN puts the magnetic metals Cr, Fe and Co too low in energy beside many of their compounds, so one that has been made can seem unstable, most of all where that element is among its competing phases. r²SCAN puts grey tin, the reference for Sn, about 0.1 eV per atom too far below white tin, the metal (against the real difference in Mehl et al., arXiv:2010.07168). So a metal's formation energy can be about 0.1 eV too high for each Sn atom, as our fit to measured intermetallics also finds, with a wide scatter. That changes its energy above the hull only where elemental Sn is a competing phase.", "r²SCAN can give a metal moments that are too large, or that the real one lacks, and can choose the wrong order."], "caution": "Some of these results are doubtful; see the notes after them.", "values": {"sites": {"Fe": {"Vzz_1e21_V_per_m2": 4.3, "asymmetry": 0.0}, "Cu": {"Vzz_1e21_V_per_m2": -2.09, "asymmetry": 0.0, "Vzz_axis": "along c (towards a neighbouring Fe)", "isotope": "63Cu", "quadrupole_coupling_size_MHz": 11.1, "highest_NQR_line_MHz": 5.57}, "Sn": {"Vzz_1e21_V_per_m2": 7.65, "asymmetry": 0.94}}}, "structure": {"cell": {"a": 6.546, "c": 11.291}, "sites": [["Fe", "4a", 0, 0, 0.25], ["Cu", "4c", 0, 0, 0], ["Sn", "16l", 0.162, 0.662, 0.1339]], "relaxed_in": "r²SCAN", "starting_structure": "a calculated one from the Alexandria database"}, "ground_state": {"method": "r²SCAN", "program": "dft", "energy_above_hull_meV_per_atom": 185, "magnetic_order": "antiferromagnetic"}, "notes_on_the_results": {"notes": ["By Löwdin's projections, Cu's d orbitals hold 9.76 electrons, and dxy + dx²−y² − (dxz + dyz)/2 − dz² is +0.01, with z along the axis of Vzz. These counts move charge from anions to cations, so they compare only between sites with like neighbours, and to about 0.03 electron. A positive imbalance makes Vzz more positive, but uneven p orbitals, which aren't counted, often outweigh it.", "At Fe and Sn, a coarser mesh of k-points may change the gradient by up to a quarter, or by 0.04 × 10²¹ V/m² where it is small.", "Where the asymmetry is near 1, Vzz's sign and axis say little."]}, "run_times": {"this_property": ["r²SCAN single point with electric field gradients, 2 runs (24 atoms, spin-polarised): 56 s (192 k-points) and 1.9 min (384 k-points) on 16 vCPUs (Intel Xeon).", "r²SCAN single point (24 atoms, 192 k-points, spin-polarised): 1.8 min on 16 vCPUs (Intel Xeon).", "Together these used 74 vCPU-minutes."]}}